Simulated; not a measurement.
{"material": "amorphous In₇₅Zn₂₅ oxide", "nominal_atomic_percent": {"In": 31.58, "O": 57.89, "Zn": 10.53}, "how_its_cells_were_made": "The learned potential PET-MAD-S 1.6 cooled 6 melts of about 101 atoms (starting temperature 3200 to 3600 K) at 70 to 78 K/ps, with its pressure corrected to DFT's, to 45% of their starting temperature, and then to 300 K in a few ps. VASP, in r²SCAN+rVV10 without spin, then relaxed each glass's atoms and volume at 0 K. Springs kept the hot anions from pairing. So fast a quench leaves more disorder than a real glass has, and the composition may really crystallise or unmix.", "cell": "Number 2 of 6. One cell's values scatter about the glass's.", "atoms_in_the_cell": {"In": 32, "O": 58, "Zn": 10}, "structure": {"method": "A learned potential's quench, last relaxed in r²SCAN+rVV10 by our DFT code.", "cubic_cell_side_angstrom": 10.955, "positions_angstrom": {"In": [[10.72, 8.54, 2.73], [4.23, 0.79, 3.63], [6.55, 0.08, 9.66], [3.54, 9.47, 9.11], [6.44, 7.76, 9.02], [0.69, 8.81, 6.47], [1.33, 3.39, 7.33], [9.44, 3.51, 5.55], [6.07, 3.81, 9.33], [3.53, 6.98, 7.15], [8.75, 5.94, 3.23], [0.12, 0.75, 3.3], [2.83, 5.08, 10.54], [6.06, 5.81, 0.87], [8.02, 8.5, 0.89], [6.5, 3.33, 3.69], [10.05, 0.61, 6.22], [8.68, 3.19, 1.21], [6.41, 1.81, 6.81], [5.76, 7.14, 3.89], [4.06, 4.12, 6.06], [6.82, 5.67, 6.67], [4.29, 8.43, 1.12], [1.16, 5.97, 5.04], [0.75, 8.21, 10.15], [2.54, 3.32, 3.0], [2.86, 8.99, 4.01], [9.59, 5.94, 10.44], [8.45, 8.41, 5.42], [0.56, 2.78, 10.8], [7.54, 0.09, 3.29], [3.57, 1.99, 9.58]], "O": [[5.08, 1.02, 10.74], [4.81, 8.48, 7.66], [4.24, 6.49, 0.15], [0.38, 10.29, 1.74], [6.91, 3.95, 0.32], [8.63, 3.87, 3.71], [7.2, 2.0, 2.17], [1.95, 8.26, 8.28], [10.16, 7.21, 8.87], [8.18, 10.5, 1.36], [3.02, 0.36, 8.39], [4.37, 3.66, 10.69], [8.76, 8.07, 3.14], [9.52, 5.13, 1.46], [9.74, 3.79, 10.16], [1.04, 6.17, 10.75], [2.67, 5.15, 7.28], [7.59, 6.72, 10.61], [10.39, 7.26, 5.79], [6.41, 5.31, 2.85], [2.17, 1.3, 3.01], [6.12, 3.69, 5.72], [2.74, 2.46, 6.04], [9.34, 10.79, 4.23], [0.22, 6.47, 3.23], [2.72, 4.75, 4.39], [2.29, 7.65, 5.6], [4.82, 2.84, 7.92], [8.47, 1.92, 6.5], [4.57, 2.74, 2.79], [1.68, 4.02, 1.26], [1.95, 3.52, 9.35], [6.1, 10.9, 7.59], [9.52, 9.62, 6.79], [6.14, 1.15, 4.55], [2.51, 9.1, 0.03], [5.77, 5.72, 8.53], [10.1, 7.9, 0.69], [3.85, 7.5, 3.04], [0.87, 9.53, 4.25], [10.24, 1.79, 1.28], [6.24, 7.83, 1.81], [6.55, 9.14, 4.66], [8.56, 4.58, 7.33], [10.89, 2.09, 4.9], [10.83, 2.0, 8.09], [0.07, 4.68, 6.28], [5.27, 9.14, 10.25], [1.83, 1.13, 10.66], [3.82, 10.43, 5.27], [10.66, 10.1, 9.72], [7.65, 6.47, 4.91], [7.33, 2.08, 9.04], [7.81, 9.39, 9.77], [4.95, 6.19, 5.72], [3.74, 10.19, 2.31], [7.73, 7.54, 7.36], [0.99, 10.81, 6.82]], "Zn": [[9.06, 2.85, 8.49], [9.25, 9.01, 8.59], [0.93, 0.38, 8.82], [2.22, 10.83, 1.13], [5.55, 2.45, 1.0], [9.94, 10.85, 0.46], [9.74, 6.16, 7.28], [2.75, 0.6, 6.45], [5.51, 9.71, 6.21], [0.57, 5.59, 1.61]]}}, "density": {"method": "The volume that VASP's r²SCAN+rVV10 gave after the learned potential's quench.", "known_error": "It was 4% from the measured density (root mean square) in 45 oxide glasses and dense films.", "g_per_cm3": 6.64}, "thermal_conductivity": {"method": "Calculated by the harmonic theory of Allen and Feldman, in r²SCAN+rVV10 without spin, by our plane-wave PAW DFT code. That relaxed the cell's atoms again at its volume, to 0.003 eV/Å, and found its force constants by perturbation theory, at 500 eV and Γ. They were interpolated to 4×4×4 wavevectors, with the long-ranged forces of the Born charges. A mode's diffusivity sums its couplings to the others by the heat flux, and we gave that sum's delta function a Gaussian's standard deviation of 0.96 meV, which is four spacings of the lower half of the modes. The modes have Bose–Einstein statistics, and the structure is frozen at every temperature. Anharmonicity, the long free paths of sound waves, any electrons' heat and a film's interfaces are left out.", "known_error": "It usually reads low, and it failed its check on films. For about 55 bulk oxide glasses at room temperature, it gave a median 0.8 of the measured value, and 0.65 to 1.1 for eight in ten. About a quarter of those were measured as diffusivities, which we multiplied by our own heat capacities. For 19 oxide and nitride films the median was 0.8 too, but that range was 0.5 to 1.6, and it predicted the changes between one laboratory's films no better than assuming none. In–Zn and In–Ga–Zn oxides read 0.45 to 0.75, and no oxide of Hf or Zr could be checked. Other temperatures are nearly unchecked, and the cold values can be much lower still, as Si₃N₄'s was at 100 K.", "at_300_k_w_per_m_k": 0.801, "along_x_y_and_z_at_300_k_w_per_m_k": [0.798, 0.812, 0.794], "by_temperature_w_per_m_k": {"100 K": 0.451, "150 K": 0.594, "200 K": 0.691, "250 K": 0.757, "300 K": 0.801, "400 K": 0.854, "500 K": 0.882, "600 K": 0.899}}, "dielectric_response": {"method": "Perturbation theory in r²SCAN+rVV10 by our DFT code, on a shifted 2×2×2 mesh, with the ions' part from the harmonic modes at Γ. One soft mode can dominate that part in a cell.", "known_error": "These weren't themselves checked against measurements. In 356 oxide cells both constants were a median 2% above those of a method in VASP, whose static constant erred by about 25% against measured oxides. That one was 1.6 to 1.8 times too high for five of nine films with much La or Zr, and only 0.4 to 0.6 of the four highest measured constants, those of Nb₂O₅, SrTa₂O₆, LaLuO₃ and a bismuth borate.", "electronic_dielectric_constant": 4.57, "static_dielectric_constant": 16.9, "mean_born_charges_e": {"In": 3.21, "O": -2.15, "Zn": 2.17}}, "run_times": ["r²SCAN+rVV10 relaxation, perturbation theory with a field and Allen–Feldman sums in our DFT code (100 atoms): 661 s on 16 vCPUs (AMD EPYC)."]}